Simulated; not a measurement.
{"formula": "Sc3Ag2Ga", "space_group": "P4/mmm", "property": "orbital make-up of the electronic states", "method": {"name": "r²SCAN, with Löwdin's projections of the states", "program": "our DFT code", "known_error": "In our tests on 61 crystals, our DFT code and VASP agreed within 0.05 eV on a centre and 1 point on a share nine times in ten, but another choice of orbitals often changes a share by 10 to 60% of itself, and typically moves a centre by 0.1 eV, or by 0.3 for an early metal's d and 0.7 for a metal's p."}, "notes": ["Our DFT code projects the states on free atoms' orbitals, made orthogonal by Löwdin's method, and our own script averages over energy, so counts and shares are approximate.", "A shell's centre is the mean energy of the middle 80% of its filled states, over all its element's atoms, and its marks are the means around their 10% and 90% points. Its count includes its share of the bonds, so a formally empty shell has one too.", "Energies are from the Fermi level, and states are counted down to −12 eV, or −17 for Sc 3d, Ga 4s and Ga 4p. A shell may have gaps between its marks, so its centre is a mean and needn't be a level. Weight in a distant band can pull a mark far out, and the centre too.", "Densities of states are of both spins, and are converged to about 5%, except beside narrow peaks and in dips. Those at the Fermi level are averaged over about 0.1 eV, so beside a steep edge they take in its tail.", "The rest of the states lies in shells that aren't named, such as most elements' outer s, or in no orbital, as between the atoms. Most metals' empty p shells aren't projected on, so their neighbours' counts and shares take in part of that weight.", "The d shell of Sc is wide enough to take in part of the neighbours' states, so its weight in the filled states and at the Fermi level can be too high."], "structure": {"cell": {"a": 3.38, "c": 10.241}, "sites": [["Sc", "1a", 0, 0, 0], ["Sc", "2g", 0, 0, 0.3386], ["Ag", "2h", 0.5, 0.5, 0.1725], ["Ga", "1d", 0.5, 0.5, 0.5]], "relaxed_in": "r²SCAN", "starting_structure": "a calculated one from the Alexandria database"}, "values": {"filled_shells": {"Sc 3d": {"electrons_per_atom": 1.9, "centre_eV": -1.82, "lower_mark_eV": -5.5, "upper_mark_eV": -0.2}, "Ag 4d": {"electrons_per_atom": 9.7, "centre_eV": -5.38, "lower_mark_eV": -5.8, "upper_mark_eV": -4.7}, "Ga 4s": {"electrons_per_atom": 1.3, "centre_eV": -6.56, "lower_mark_eV": -8.3, "upper_mark_eV": -3.3}, "Ga 4p": {"electrons_per_atom": 2.6, "centre_eV": -2.42, "lower_mark_eV": -5.7, "upper_mark_eV": -0.7}}, "states_at_the_fermi_level_per_eV_per_atom": 0.61, "mean_states_per_eV_per_atom_in_ranges_from_the_fermi_level": {"−1.5 to 0 eV": 0.57, "−0.3 to 0 eV": 0.61, "0 to 0.3 eV": 0.61, "0 to 1.5 eV": 1.05}, "shares_at_the_fermi_level_percent": {"Sc 3d": 70, "Ga 4p": 6, "Ag 4d": 3, "Ga 4s": 1, "the rest": 20}, "states_at_the_fermi_level_per_eV_per_atom_of_its_element": {"Sc 3d": 0.85, "Ag 4d": 0.062, "Ga 4s": 0.027, "Ga 4p": 0.22}}, "ground_state": {"method": "r²SCAN", "program": "our DFT code", "energy_above_hull_meV_per_atom": 21, "magnetic_order": "none"}, "notes_on_the_results": {"notes": ["Within 1.5 eV of the Fermi level the density of states, per eV and atom and averaged over about 0.1 eV, is highest (1.65) at +1.05 eV. Within 1.5 eV of the Fermi level it is lowest (0.39) at −1.40 eV."]}, "run_times": {"this_property": ["Our DFT code, r²SCAN single point with density of states (6 atoms, 484 k-points, 2,527-point k-mesh for the density of states): 32 s on 4 vCPUs (AMD EPYC)."]}}